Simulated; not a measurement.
{"formula": "Ca3La2Sb3O14", "space_group": "C2/m", "property": "plasma frequency and Fermi velocity", "method": {"name": "r²SCAN", "program": "The DFT code and BoltzTraP2 26.3.1", "known_error": "In our tests on 28 metals, its plasma frequencies missed the measured ones by 13% in the median and were mostly too high, most of all in the magnets Fe and FeSn, at 1.7 and 2.6 times the measured."}, "notes": ["BoltzTraP2 interpolated the bands from 511 irreducible k-points. The sums over the Fermi surface are at 300 K, without spin–orbit coupling. The plasma frequency is Drude's, unscreened. All electrons are taken to have one mean free path λ, which isn't calculated. Correlations that make electrons heavier are left out.", "These are the figures of the magnetic order that is given, and can change much with that order.", "The remaining notes are on the crystal's structure and ground state.", "Without a U, r²SCAN can turn an insulating oxide or halide with moments into a metal.", "r²SCAN can give a metal moments that are too large, or that the real one lacks, and can choose the wrong order."], "caution": "The crystal's structure or ground state is in some doubt; see the notes after the results.", "structure": {"cell": {"a": 12.985, "b": 7.565, "c": 7.495, "beta": 125.04}, "sites": [["Ca", "2a", 0, 0, 0], ["Ca", "2b", 0, 0.5, 0], ["Ca", "2c", 0, 0, 0.5], ["La", "4f", 0.25, 0.25, 0.5], ["Sb", "2d", 0, 0.5, 0.5], ["Sb", "4e", 0.25, 0.25, 0], ["O", "4i", 0.1225, 0, 0.3785], ["O", "4i", 0.1917, 0, 0.906], ["O", "4i", 0.4078, 0, 0.634], ["O", "8j", 0.1151, 0.3006, 0.6838], ["O", "8j", 0.1355, 0.2628, 0.0874]], "relaxed_in": "r²SCAN", "starting_structure": "a calculated one from the Materials Project"}, "values": {"plasma_frequency_eV": 0.94, "rms_fermi_velocity_1e5_m_per_s": 1.24, "resistivity_times_mean_free_path_1e-16_ohm_m2": 76.3, "lowest_plasma_frequency_eV": 0.3, "highest_plasma_frequency_eV": 1.5, "resistivity_times_mean_free_path_along_best_axis_1e-16_ohm_m2": 32.1, "resistivity_times_mean_free_path_along_worst_axis_1e-16_ohm_m2": 608, "spin_polarisation_of_current_percent": -100}, "ground_state": {"method": "r²SCAN", "program": "dft", "energy_above_hull_meV_per_atom": 47, "magnetic_order": "ferromagnetic", "kind_of_order_is_decided_in_this_method": false}, "notes_on_the_results": {"notes": ["The plasma frequency is 1.50 eV along b, 0.56 at 3° from a and 0.30 at 3° from the normal to the ab plane, with a root mean square of 0.94.", "The resistivity times λ is 32.1 × 10⁻¹⁶ Ω m² along b, 153 at 2° from a and 608 at 2° from the normal to the ab plane, with a harmonic mean of 76.3.", "The mean plasma frequency is 0.03 eV for the majority spin and 0.94 eV for the minority spin, which add in squares. In these sums the two spins have 0.00 and 0.30 states per eV and atom. With one relaxation time, the current's spin polarisation is 100%, in favour of the minority spin.", "The remaining notes are on the crystal's structure and ground state.", "The magnetic order is undecided, since the lowest states are too close to rank with confidence.", "The ground state's Fermi level lies about 0.3 eV below a gap of about 3.1 eV, with 1 hole between them for every 22 atoms. A functional without exact exchange, or a high symmetry, can spread out a carrier that the real crystal traps."]}, "run_times": {"this_property": ["r²SCAN single point with band energies, 5 runs (22 atoms, 384 k-points, spin-polarised): from 75 s (bands at 76 k-points) to 1.9 min (bands at 198 k-points) on 16 vCPUs (AMD EPYC), summing to 8.2 min.", "BoltzTraP2, band interpolation and Boltzmann transport, 3 runs (22 atoms, 13 bands): from 6 s (76 irreducible k-points) to 9 s (511 irreducible k-points) on 4 vCPUs (AMD EPYC), summing to 21 s.", "Together these used 2.2 vCPU-hours."]}}